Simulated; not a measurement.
{"formula": "C6H7N3O", "space_group": "C2/c", "property": "spin–orbit splittings at the band edges", "method": {"name": "r²SCAN with spin–orbit coupling", "program": "dft", "known_error": "In our tests on 11 semiconductors with no atom heavier than tellurium, r²SCAN's split-off energies were typically 5% under the measured ones (in Carrier and Wei, arXiv:cond-mat/0403409), while its gaps are usually too narrow, and its spin splittings have had only one test against measurement (Sakano et al., arXiv:1205.3005)."}, "notes": ["The bands, and so the gap, were made self-consistent with spin–orbit coupling, with no atom moved.", "The crystal has an inversion, which with time reversal keeps every level twofold, so no band's spins are split.", "Coordinates of k are in the reciprocal axes of the conventional cell.", "The remaining notes are on the crystal's structure and ground state.", "In a crystal of molecules, the gap in r²SCAN+rVV10 was typically 35 to 45% narrower than by G₀W₀ in our tests."], "values": {"r²SCAN_gap_without_the_coupling_eV": 3.08, "r²SCAN_gap_with_the_coupling_eV": 3.08, "valence_top_at": "near k = (0, 0.44, 0)", "conduction_bottom_at": "zone-boundary point k = (1, 0, 0)", "valence_spin_splitting_meV": 0, "valence_spin_splitting_coefficient_α_eV_Å": 0, "conduction_spin_splitting_meV": 0, "conduction_spin_splitting_coefficient_α_eV_Å": 0}, "structure": {"cell": {"a": 18.933, "b": 3.674, "c": 17.704, "beta": 107.37}, "sites": [["C", "8f", 0.0578, 0.1358, 0.4098], ["C", "8f", 0.1167, -0.0016, 0.3766], ["C", "8f", 0.1528, 0.265, 0.7772], ["C", "8f", 0.1891, 0.0167, 0.4254], ["C", "8f", 0.2271, 0.2516, 0.8218], ["C", "8f", 0.2458, 0.1051, 0.8973], ["H", "8f", 0.0244, -0.008, 0.1914], ["H", "8f", 0.0484, 0.413, 0.0678], ["H", "8f", 0.0871, 0.0207, 0.0788], ["H", "8f", 0.1363, 0.3838, 0.7182], ["H", "8f", 0.1987, 0.1275, 0.484], ["H", "8f", 0.1968, 0.4136, 0.0668], ["H", "8f", 0.2305, 0.1466, 0.2022], ["O", "8f", 0.0743, 0.2879, 0.4754], ["N", "8f", 0.0121, 0.0829, 0.1345], ["N", "8f", 0.0712, 0.2221, 0.1101], ["N", "8f", 0.0981, 0.1386, 0.8032]], "relaxed_in": "r²SCAN+rVV10", "starting_structure": "a measured one from the Crystallography Open Database"}, "ground_state": {"method": "r²SCAN+rVV10", "program": "dft", "energy_above_hull_meV_per_atom": 228, "magnetic_order": "none"}, "notes_on_the_results": {"notes": ["Without the coupling, neither edge is a threefold level that lies clear of the other bands, so no split-off energy is given.", "The remaining notes are on the crystal's structure and ground state.", "Its volume ends 9% smaller than in the measured structure from which it began. The calculation leaves out thermal and zero-point expansion."]}, "run_times": {"this_property": ["r²SCAN single point, 2 runs (68 atoms): 9 s (24 k-points) and 16 s (80 k-points) on 16 vCPUs (Intel Xeon).", "r²SCAN single point with band energies, 2 runs (68 atoms, 24 k-points): 26 s (bands at 43 k-points) and 29 s (bands at 35 k-points) on 16 vCPUs (Intel Xeon).", "r²SCAN+SOC single point with band energies (68 atoms, 24 k-points, with a search for the band edges over many further k-points): 72 s on 16 vCPUs (Intel Xeon).", "Together these used 41 vCPU-minutes."]}}